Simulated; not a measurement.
{"formula": "MnCoP", "space_group": "Pnma", "property": "surface energy and work function", "of": {"face": "(1 0 0)", "termination": "Mn, with Co at 0.68 Å beneath it as cut"}, "method": {"name": "r²SCAN on a slab", "program": "dft", "known_error": "In our r²SCAN tests on four faces of Fe and Ni, work functions were 0.25 to 1.0 eV too low, and Fe's mean surface energy matched measurement; other magnets' are untested."}, "notes": ["The slab was started in the crystal's magnetic order, and no other was tried at the face.", "The surface stress is rough: in our test on one face of a metal, it went from 0.8 to 1.9 N/m with the mesh and the thickness.", "The moments are sizes, for each element's outermost atoms, however deep those lie. Each is within a sphere whose radius is about 0.4 of its atom's shortest bond, so a change in that bond at the face changes the value by that alone.", "The slab is bare and stoichiometric. A learned potential (PET-OMat) chose its cut and starting positions, from which r²SCAN relaxed it. A reconstruction may have been missed, and no other thickness was tried.", "The remaining notes are on the crystal's structure and ground state.", "r²SCAN can give a metal moments that are too large, or that the real one lacks, and can choose the wrong order.", "r²SCAN's large moments on Mn made several metals' volumes over 5% too large in our tests."], "values": {"surface_energy_J_per_m2": 1.97, "work_function_eV": 3.62, "tensile_surface_stress_averaged_over_directions_N_per_m": -2.6, "outer_atoms_move_out_from_slab_middle_A": {"Mn": -0.18}, "moment_within_spheres_of_topmost_atoms_μB": {"Mn": 3.37}, "their_moment_within_spheres_in_the_crystal_μB": {"Mn": 3.14}}, "structure": {"cell": {"a": 5.926, "b": 3.45, "c": 6.631}, "sites": [["Mn", "4c", 0.0263, 0.25, 0.1683], ["Co", "4c", 0.1413, 0.25, 0.5659], ["P", "4c", 0.269, 0.25, 0.8748]], "relaxed_in": "r²SCAN", "starting_structure": "a measured one from the Crystallography Open Database", "slab": {"atoms": 24, "thickness_A": 11.9, "surface_cell": {"a": 3.45, "b": 6.63, "gamma": 90.0}}}, "ground_state": {"method": "r²SCAN", "program": "dft", "energy_above_hull_meV_per_atom": 0, "magnetic_order": "ferromagnetic"}, "notes_on_the_results": {"notes": ["The cut breaks 26.2 Mn–Co (2.66 to 2.76 Å), 17.5 Mn–P (2.47 Å), 8.7 Co–Co (2.56 Å), 8.7 Co–P (2.24 Å) and 8.7 Mn–Mn (2.84 Å) bonds per nm², for the two new faces together."]}, "run_times": {"this_property": ["The learned potential PET-OMat, first guess at the structure, which DFT may not use (12 atoms): 8 s on 4 vCPUs (Intel Xeon).", "The learned potential PET-OMat, screening and relaxations of candidate slabs, 3 runs (at most 96 atoms): from 63 s (1 face) to 2.7 min (13 faces) on 16 vCPUs, summing to 4.9 min.", "r²SCAN relaxation in a fixed cell, 3 runs (spin-polarised, cell with vacuum): from 55 s (24 atoms, 77 k-points, 4 steps) to 3.3 min (60 atoms, 24 k-points, 5 steps) on 16 vCPUs (AMD EPYC), summing to 5.2 min.", "r²SCAN single point, 6 runs (spin-polarised): from 37 s (12 atoms, 1,584 k-points) to 5.0 min (24 atoms, 160 k-points, cell with vacuum) on 16 vCPUs (AMD EPYC), summing to 10 min.", "Together these used 5.5 vCPU-hours.", "These runs were for 3 cuts of its faces together."]}}